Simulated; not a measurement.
{"formula": "SrZrSi2O7", "space_group": "C2", "property": "electric field gradients and quadrupole couplings", "method": {"name": "r²SCAN", "program": "dft", "known_error": "In our tests on 74 crystals, 83 quadrupole couplings of various elements lay typically 10% from the measured ones, and within 25% four times in five, though small ones can be far off."}, "notes": ["The gradients are for atoms at rest. Vzz is the tensor's principal value of largest size. A coupling is the size of eQVzz/h, for the isotope's tabulated quadrupole moment Q (Stone, IAEA, INDC(NDS)-0833, 2021). A site's number counts its element's sites in the structure's order.", "The remaining notes are on the crystal's structure and ground state.", "The gap in r²SCAN is typically 20 to 30% too narrow, by our tests."], "caution": "Some of these results are doubtful; see the notes after them.", "values": {"sites": {"Sr": {"Vzz_1e21_V_per_m2": 12.6, "asymmetry": 0.6, "isotope": "87Sr", "quadrupole_coupling_size_MHz": 92.6, "highest_NQR_line_MHz": 15.0}, "Zr": {"Vzz_1e21_V_per_m2": -6.4, "asymmetry": 0.43, "isotope": "91Zr", "quadrupole_coupling_size_MHz": 27.2, "highest_NQR_line_MHz": 7.9}, "Si": {"Vzz_1e21_V_per_m2": 2.33, "asymmetry": 0.98}, "O1": {"Vzz_1e21_V_per_m2": 7.97, "asymmetry": 0.31, "Vzz_axis": "at 20° to its shortest bond (to Si)", "isotope": "17O", "quadrupole_coupling_size_MHz": 4.94, "highest_NQR_line_MHz": 1.45}, "O2": {"Vzz_1e21_V_per_m2": 5.94, "asymmetry": 0.54, "Vzz_axis": "at 14° to its shortest bond (to Si)", "isotope": "17O", "quadrupole_coupling_size_MHz": 3.68, "highest_NQR_line_MHz": 1.05}, "O3": {"Vzz_1e21_V_per_m2": 5.57, "asymmetry": 0.34, "Vzz_axis": "towards a neighbouring Si", "isotope": "17O", "quadrupole_coupling_size_MHz": 3.45, "highest_NQR_line_MHz": 1.01}, "O4": {"Vzz_1e21_V_per_m2": 5.39, "asymmetry": 0.15, "Vzz_axis": "towards a neighbouring Si", "isotope": "17O", "quadrupole_coupling_size_MHz": 3.34, "highest_NQR_line_MHz": 0.997}}}, "structure": {"cell": {"a": 7.035, "b": 8.757, "c": 4.685, "beta": 100.1}, "sites": [["Sr", "2a", 0, 0, 0], ["Zr", "2a", 0, 0.5996, 0], ["Si", "4c", 0.2095, 0.2761, 0.4257], ["O", "2b", 0, 0.2129, 0.5], ["O", "4c", 0.1364, 0.7808, 0.277], ["O", "4c", 0.1757, 0.4363, 0.2463], ["O", "4c", 0.223, 0.644, 0.7803]], "relaxed_in": "r²SCAN", "starting_structure": "a calculated one from the Alexandria database"}, "ground_state": {"method": "r²SCAN", "program": "dft", "energy_above_hull_meV_per_atom": 30, "magnetic_order": "none"}, "notes_on_the_results": {"notes": ["By Löwdin's projections, O1's p orbital along the axis of Vzz holds 1.59 electrons, and the two across it 1.79 each on average; O2's p orbital along the axis of Vzz holds 1.61 electrons, and the two across it 1.76 each on average; O3's p orbital along the axis of Vzz holds 1.61 electrons, and the two across it 1.76 each on average. These counts move charge from anions to cations, so they compare only between sites with like neighbours, and to about 0.03 electron. In our tests such counts followed large changes of a gradient, but not always those of about 10%.", "Where the asymmetry is near 1, Vzz's sign and axis say little.", "The remaining notes are on the crystal's structure and ground state.", "Another structure of this formula, a measured one (COD 2009819) in space group P2_1/c, lies 21 meV per atom below the crystal."]}, "run_times": {"this_property": ["r²SCAN single point with electric field gradients (11 atoms, 288 k-points): 19 s on 4 vCPUs (AMD EPYC).", "r²SCAN single point (11 atoms, 288 k-points): 26 s on 4 vCPUs (AMD EPYC).", "Together these used 3.0 vCPU-minutes."]}}